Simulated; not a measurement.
{"material": "AgMg(110) on MgO(110) (rock salt structure)", "family": "metal films on oxides and halides", "design": {"metal": "AgMg(110)", "substrate": "MgO(110)"}, "interface": "AgMg(110) on MgO(110) (rock salt structure)", "metal_structure": "caesium chloride", "model": "A clean film on a clean face, at 0 K. It is strained to a common cell with at least six of its atoms to a layer, and never to a smaller one or a multiple of that, even where the two lattices match, so it usually meets the face at many different sites. The work of adhesion is the work to part them, or twice the metal's surface energy if that is less. The contact angle follows from it by the Young–Dupré equation.", "method": "r²SCAN+rVV10 with PAW at 450 eV, in the DFT code. The learned potential PET-MAD searched for the face's reconstruction and the film's placing, and DFT relaxed the lowest that it found, with the ceramic's lower half held and the film's outer layers rigid. There is no dipole correction. Each material's crystal and surface energy, and an insulator's band edges, were calculated once beforehand, and aren't among this design's timed runs.", "check_against_measurements": {"summary": "The work of adhesion was compared with published wetting, mostly read at second hand (Harding 1970, Ogino 1973, Li 1992, Gladkikh 2015, and others). Nearly all is of liquid drops, whose works were divided by 0.78, the median ratio of the liquids' measured tensions to the calculated surface energies. On 46 pairs, changes were 0.73 J/m² off, against 0.84 for predicting none, but changes of substrate alone were no better than predicting none, and Fe, Co and Ni on silica came out about 1 J/m² too low. So the least change is supported only for a change of metal. A single contact angle, fitted to all pairs, does better, at 0.60. Pairs that reacted in the laboratory were left out, though some are allowed here, such as Ti on MgO. The angle was not scored, and the height and the barrier are unchecked. Three pairs that were found later, on Y₂O₃ and BaTiO₃, were missed by 0.4 to 0.6 J/m², and leave those figures nearly as they are. Only 16 of the listed crystals were compared, so the rest are unchecked, as are films of Sb, Bi and compounds.", "properties": {"work of adhesion": {"bar": "missed, with an error in a change of 0.73 J/m² where at most 0.45 was allowed, and 73% of signs right where 80% were needed", "least_change_taken_as_resolved": "0.8 J/m²"}}, "failed": {"a work of adhesion's change between two substrates": "an error in a change of 0.68 J/m², against a bar of 0.45 and 0.60 for predicting no change"}}, "known_limit": "The work to part is the strained film's, while the metal's surface energy is the unstrained one. The contact angle, the cap on the work of adhesion and any interface energy therefore mix the two, and may be biased where the strain changes the film's area by over 5%, as it does in this cell. The size of that bias wasn't calculated.", "warnings": ["The film is perfectly ordered, and none of its elements is let gather at a face. Its contact angle is only formal."], "work_of_adhesion_J_per_m2": 1.61, "work_to_part_J_per_m2": 1.61, "work_to_part_before_sides_relax_J_per_m2": 2.12, "work_to_part_by_PET_MAD_J_per_m2": 1.45, "given_back_as_sides_relax_J_per_m2": {"film": 0.37, "ceramic": 0.14}, "contact_angle_degrees": 62, "metal_surface_energy_J_per_m2": 1.09, "ceramic_surface_energy_mean_of_both_faces_J_per_m2": 2.67, "first_layer_above_highest_ceramic_atom_angstrom": 2.24, "first_layer_to_nearest_ceramic_atom": {"Ag–O": {"least_angstrom": 2.49, "mean_angstrom": 3.03, "film_atoms": 3, "film_atoms_near_the_least": 1, "near_means_within_angstrom": 0.35}, "Ag–Mg": {"least_angstrom": 2.89, "mean_angstrom": 2.91, "film_atoms": 3, "film_atoms_near_the_least": 3, "near_means_within_angstrom": 0.35}, "Mg–O": {"least_angstrom": 2.0, "mean_angstrom": 2.52, "film_atoms": 3, "film_atoms_near_the_least": 2, "near_means_within_angstrom": 0.35}, "Mg–Mg": {"least_angstrom": 2.81, "mean_angstrom": 2.93, "film_atoms": 3, "film_atoms_near_the_least": 3, "near_means_within_angstrom": 0.35}}, "in_the_top_angstrom_of_a_cell_of_the_bare_face": "1 O and 1 Mg", "area_angstrom2": 49.8, "film_principal_strains": [0.0419, 0.0419], "angle_as_laid_between_film_shortest_in_plane_bond_and_face_shortest_repeat_degrees": 0.0, "k_mesh": [4, 3, 1], "electron_barrier_with_HSE06_edges_eV": 2.72, "ceramic_HSE06_gap_on_its_mesh_eV": 6.61, "barrier_range_over_the_middle_atoms_eV": 0.3, "barrier_definition": "The bulk's HSE06 conduction edge, lined up on the electrostatic potential at the slab's middle atoms, less the slab's r²SCAN+rVV10 Fermi level. The range is the span of those atoms' line-ups. That span is between single sites of a thin, relaxed slab, and isn't the mean's error. In 173 test designs the innermost atoms alone moved the mean by at most about 0.25 eV.", "bulk_HSE06_and_r2SCAN_edges_seconds_on_16_CPUs": 3, "crystals": ["AgMg is indexed in Pm-3m, with a = 3.288 Å, as DFT relaxed it. It started from the Crystallography Open Database's entry 1509456, which PET-MAD relaxed first."], "structure_relaxed_by_PET_MAD": {"cell_angstrom": [[5.933, 0.0, 0.0], [0.0, 8.39, 0.0], [0.0, 0.0, 27.577]], "elements": ["O", "O", "O", "O", "Mg", "Mg", "Mg", "Mg", "O", "O", "O", "O", "Mg", "Mg", "Mg", "Mg", "O", "O", "O", "O", "Mg", "Mg", "Mg", "Mg", "O", "O", "O", "O", "Mg", "Mg", "Mg", "Mg", "O", "O", "O", "O", "Mg", "Mg", "Mg", "Mg", "O", "O", "O", "O", "Mg", "Mg", "Mg", "Mg", "Mg", "Mg", "Mg", "Ag", "Ag", "Ag", "Mg", "Mg", "Mg", "Ag", "Ag", "Ag", "Mg", "Mg", "Mg", "Ag", "Ag", "Ag", "Mg", "Mg", "Mg", "Ag", "Ag", "Ag"], "positions_angstrom": [[5.93, 2.1, 5.5], [5.93, 6.295, 5.5], [2.964, 2.1, 5.5], [2.964, 6.295, 5.5], [5.93, 8.39, 5.569], [5.93, 4.195, 5.569], [2.964, 8.39, 5.569], [2.964, 4.195, 5.569], [1.481, 0.0, 6.916], [1.481, 4.196, 6.916], [4.448, 0.0, 6.916], [4.448, 4.196, 6.916], [1.482, 2.097, 6.87], [1.482, 6.293, 6.87], [4.449, 2.097, 6.87], [4.449, 6.293, 6.87], [0.0, 2.098, 8.44], [0.0, 6.293, 8.44], [2.966, 2.098, 8.44], [2.966, 6.293, 8.44], [0.0, 0.0, 8.44], [0.0, 4.195, 8.44], [2.966, 0.0, 8.44], [2.966, 4.195, 8.44], [1.486, 0.006, 9.909], [1.49, 4.189, 9.912], [4.448, 0.01, 9.914], [4.446, 4.188, 9.888], [1.485, 2.09, 9.895], [1.486, 6.299, 9.869], [4.451, 2.1, 9.895], [4.447, 6.292, 9.882], [5.948, 2.104, 11.432], [5.926, 6.288, 11.392], [2.973, 2.077, 11.48], [2.966, 6.313, 11.384], [5.92, 8.389, 11.391], [5.941, 4.205, 11.423], [2.984, 8.4, 11.497], [2.963, 4.184, 11.423], [1.396, -0.049, 12.86], [1.489, 4.258, 12.849], [4.524, -0.073, 12.895], [4.448, 4.219, 12.749], [1.476, 2.096, 12.874], [1.5, 6.314, 12.731], [4.506, 2.209, 12.877], [4.402, 6.213, 12.805], [5.891, 8.22, 14.394], [7.533, 12.832, 14.828], [3.223, 10.199, 15.594], [6.178, 10.56, 15.511], [8.693, 7.093, 15.254], [4.466, 12.982, 15.239], [7.32, 8.713, 17.45], [3.271, 5.901, 17.542], [5.076, 11.662, 17.641], [4.502, 8.526, 17.242], [6.257, 6.102, 16.877], [7.973, 11.708, 17.517], [5.144, 7.367, 19.752], [7.122, 12.96, 19.752], [3.166, 10.164, 19.752], [6.133, 10.164, 19.752], [8.111, 7.367, 19.752], [4.155, 12.96, 19.752], [7.122, 8.765, 22.077], [3.166, 5.968, 22.077], [5.144, 11.562, 22.077], [4.155, 8.765, 22.077], [6.133, 5.968, 22.077], [8.111, 11.562, 22.077]]}, "structure_relaxed_by_DFT": {"cell_angstrom": [[5.933, 0.0, 0.0], [0.0, 8.39, 0.0], [0.0, 0.0, 27.577]], "elements": ["O", "O", "O", "O", "Mg", "Mg", "Mg", "Mg", "O", "O", "O", "O", "Mg", "Mg", "Mg", "Mg", "O", "O", "O", "O", "Mg", "Mg", "Mg", "Mg", "O", "O", "O", "O", "Mg", "Mg", "Mg", "Mg", "O", "O", "O", "O", "Mg", "Mg", "Mg", "Mg", "O", "O", "O", "O", "Mg", "Mg", "Mg", "Mg", "Mg", "Mg", "Mg", "Ag", "Ag", "Ag", "Mg", "Mg", "Mg", "Ag", "Ag", "Ag", "Mg", "Mg", "Mg", "Ag", "Ag", "Ag", "Mg", "Mg", "Mg", "Ag", "Ag", "Ag"], "positions_angstrom": [[5.93, 2.1, 5.5], [5.93, 6.295, 5.5], [2.964, 2.1, 5.5], [2.964, 6.295, 5.5], [5.93, 8.39, 5.569], [5.93, 4.195, 5.569], [2.964, 8.39, 5.569], [2.964, 4.195, 5.569], [1.481, 0.0, 6.916], [1.481, 4.196, 6.916], [4.448, 0.0, 6.916], [4.448, 4.196, 6.916], [1.482, 2.097, 6.87], [1.482, 6.293, 6.87], [4.449, 2.097, 6.87], [4.449, 6.293, 6.87], [0.0, 2.098, 8.44], [0.0, 6.293, 8.44], [2.966, 2.098, 8.44], [2.966, 6.293, 8.44], [0.0, 0.0, 8.44], [0.0, 4.195, 8.44], [2.966, 0.0, 8.44], [2.966, 4.195, 8.44], [1.484, 0.005, 9.906], [1.488, 4.189, 9.907], [4.446, 0.008, 9.91], [4.445, 4.188, 9.886], [1.484, 2.091, 9.894], [1.484, 6.299, 9.868], [4.45, 2.1, 9.894], [4.446, 6.291, 9.88], [5.945, 2.101, 11.422], [5.924, 6.288, 11.38], [2.971, 2.077, 11.469], [2.962, 6.312, 11.377], [5.917, 8.389, 11.384], [5.939, 4.203, 11.42], [2.979, 8.399, 11.492], [2.962, 4.185, 11.422], [1.392, -0.05, 12.855], [1.488, 4.256, 12.84], [4.519, -0.076, 12.882], [4.448, 4.22, 12.747], [1.474, 2.094, 12.862], [1.493, 6.308, 12.716], [4.502, 2.206, 12.864], [4.402, 6.219, 12.789], [5.883, 8.221, 14.375], [7.518, 12.836, 14.825], [3.218, 10.191, 15.567], [6.167, 10.566, 15.483], [8.643, 7.122, 15.251], [4.474, 13.029, 15.206], [7.286, 8.728, 17.427], [3.258, 5.893, 17.506], [5.056, 11.64, 17.602], [4.457, 8.549, 17.281], [6.233, 6.059, 17.019], [7.962, 11.663, 17.519], [5.158, 7.367, 19.697], [7.135, 12.961, 19.697], [3.18, 10.164, 19.697], [6.147, 10.164, 19.697], [8.124, 7.367, 19.697], [4.169, 12.961, 19.697], [7.135, 8.766, 22.021], [3.18, 5.969, 22.021], [5.158, 11.563, 22.021], [4.169, 8.766, 22.021], [6.146, 5.969, 22.021], [8.124, 11.563, 22.021]]}, "run_times": ["search of a film's placings with PET-MAD (72 atoms): 36 s on 16 vCPUs (AMD EPYC).", "r²SCAN+rVV10 relaxation of a slab, 5 runs (24 to 72 atoms): 60 to 362 s each on 16 vCPUs (Intel Xeon).", "r²SCAN+rVV10 levels of a slab (72 atoms): 35 s on 16 vCPUs (Intel Xeon)."]}